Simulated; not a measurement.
{"formula": "YOF", "space_group": "P2_1/c", "property": "point defect", "of": {"defect": "interstitial F"}, "method": {"name": "r²SCAN supercell at one k-point, searched from several starting structures in PBEsol, relaxed in VASP, given its energies by single points in our DFT code, corrected for its size, and set against HSE06's band edges", "program": "VASP 6.6.1 for the supercells' structures, with our DFT code for their energies, our DFT code for the band edges and the permittivity, and pydefect 0.10.1 for the correction", "known_error": "This sort of defect wasn't checked systematically, but donors' levels deeper than 0.1 eV were 0.4 eV from measured ones on average, and anion vacancies' 0.6 eV, and localised holes were up to 0.8 eV too deep; formation energies were 0.5 eV off for Schottky and Frenkel pairs, nearly all in halides, and a like calculation of neutral oxygen vacancies was 0.8 eV off. All those tests but the oxygen vacancies' had VASP's energies for the supercells, and not our DFT code's. The cells weren't relaxed again in our DFT code, which would usually change the energies only slightly. A capture's relaxation and emission peak are more sensitive to that."}, "notes": ["Charges from +1 to −1 were calculated, in a supercell of 72 atoms whose images lie 10.2 Å apart. There, at one mean-value k-point, away from Γ, VASP relaxed eight defect structures with PBEsol, and then, with r²SCAN, the best at each charge that the defect held. A relaxation stops, often at its first step in the second functional, once it is predicted to gain under 4 meV more in the first or 8 meV in the second, and that gain is counted. One that runs out of steps may have up to 50 meV left. The size correction (after Kumagai and Oba) uses a static permittivity of 7.5 to 11.3 by axis.", "Only its likeliest places were calculated, so a lower one may have been missed. Only the nearest neighbours are listed, so longer bonds may be left out. HSE06 often makes so wide a gap too narrow, by a few tenths of an eV or, in the widest, by over 2 eV, so levels may lie further from one edge or both than is given, and one just inside the true gap may be missed. The edges' error also passes into the formation energies of charged states, and of those with a shallow or localised carrier.", "The remaining notes are on the crystal's structure and ground state.", "The gap in r²SCAN is typically 20 to 30% too narrow, by our tests."], "caution": "Some of these results are doubtful; see the notes after them.", "values": {"host_band_gap_eV": 6.66, "stable_charges": [0, -1], "further_charges_may_be_stable": true, "transition_levels": [{"charges": "0/-1", "above_valence_band_eV": 1.34, "below_conduction_band_eV": 5.31, "kind": "hole localised at the defect"}], "formation_energy_with_fermi_level_at_valence_band_top_eV": {"0": 1.86, "-1": 3.21}, "formation_energy_with_fermi_level_in_mid_gap_eV": -0.12, "growth_for_these_energies": {"favours_the_defect": "most", "chemical_potentials_from_elements_at_0_K_eV": {"F": -3.3}, "in_equilibrium_with": ["O₂ gas at 1000 K and 1 bar", "solid Y₃O₂F₅ (structure by analogy)"]}, "opposite_growth": {"chemical_potentials_from_elements_at_0_K_eV": {"F": -6.16}, "in_equilibrium_with": ["elemental Y", "solid Y₂O₃ from the Materials Project"], "adds_to_formation_energy_eV": 2.86}, "unpaired_electrons": {"0": 1, "-1": 0}, "capture_of_a_carrier": {"charge_before": 0, "captures": "electron", "zero_phonon_line_eV": 5.32, "relaxation_energy_eV": 1.26, "mean_phonon_energy_meV": 50, "huang_rhys_factor": 25.1, "classical_barrier_to_nonradiative_capture_eV": 3.25, "emission_peak_if_radiative_eV": 4.05, "emission_width_at_300_K_eV": 0.69}}, "structure": {"cell": {"a": 5.607, "b": 5.502, "c": 5.596, "beta": 99.7}, "sites": [["Y", "4e", 0.1953, 0.0245, 0.2863], ["O", "4e", 0.036, 0.7478, 0.51], ["F", "4e", 0.4468, 0.1868, 0.6422]], "relaxed_in": "r²SCAN", "starting_structure": "a calculated one from the Alexandria database"}, "ground_state": {"method": "r²SCAN", "program": "our DFT code", "energy_above_hull_meV_per_atom": 6, "magnetic_order": "none"}, "notes_on_the_results": {"notes": ["Aligned by the mean electrostatic potential, HSE06's valence-band top lies 0.74 eV below r²SCAN's, and its conduction-band bottom 0.32 eV above r²SCAN's, whose gap is 5.60 eV with the supercell's settings. Unless it is said below, a deep level stays put while those edges move, so its depth changes by that edge's shift.", "The formation energies and levels are from single points in our DFT code with r²SCAN, at the same k-point, on the structures that VASP relaxed: the perfect cell's and the defect's at a charge of −1, and also as the trapped hole distorts it. The elements' energies are our DFT code's too, as the chemical potentials are. The structures, the spins, the orbitals that decide which states count and the relaxation that follows a capture are VASP's. So are r²SCAN's own gap and band edges above, and the energy by which the perfect crystal traps a carrier, which therefore compares only roughly with the energies here.", "At the level (0/−1) the hole is localised on a pair of O that were 2.76 Å apart. Its energy is taken from the orbital that it empties, in the distorted cell with that orbital filled, since r²SCAN would spread it out, and moves with the valence-band top from r²SCAN to HSE06. It isn't known whether the defect can turn positive, since no starting structure put a second hole into the first one's distortion.", "At a charge of −1, it has 3 Y at 2.40 to 2.62 Å, 4 F at 2.43 to 2.85 Å and 2 O at 2.79 to 2.86 Å, and 2 F atoms have moved 0.7 Å away from it. At a charge of 0 the defect has the localised hole. It is shared by two O, which close from 2.76 to 2.52 Å and hold 37% and 33% of its orbital.", "From its element at 0 K, whatever else that would form, it costs 3.30 eV less.", "At a charge of 0 the defect can capture an electron from the conduction-band bottom, which frees 5.32 eV. The atoms then move, by 2.7 amu^½ Å in mass-weighted distance, and give 1.26 eV to phonons, so the emission peaks at 4.05 eV. Of that relaxation, 0.42 eV is the correction for the cell's size, mostly for the ions' polarisation beyond it. The motion and its forces are only those within the cell. By the forces that set off that motion, the phonons' mean energy is 50 meV, and so the Huang–Rhys factor is 25. That makes the band 0.59 eV wide at half its height in the cold, and 0.69 eV at 300 K. The two states' parabolas cross 3.2 eV up, which is the classical barrier to capture without light. Any error in HSE06's gap passes into these energies. Stiff modes rule the phonons' mean energy, so the Huang–Rhys factor is a lower bound. The electron is taken from its band's edge, though by this method it first traps itself in this crystal, by 0.60 eV, which would lower the zero-phonon line by as much. In our tests in GaN, this method's emission peaks were 0.15 to 0.9 eV too low.", "By this method a hole also traps itself in the perfect crystal, by 0.79 eV, so no more than the rest of its depth binds it to the defect.", "F₂ and O₂ are taken as no richer than at 1000 K and 1 bar, and all else is at 0 K. With the Fermi level less than 3.45 eV below the conduction-band bottom its energy is below zero, so it would form until it had pushed the Fermi level back.", "The remaining notes are on the crystal's structure and ground state.", "The crystal lies 6 meV per atom above another structure of this formula, a measured one (COD 2106385) in space group R-3m."]}, "run_times": {"this_property": ["Our DFT code, r²SCAN single point, 4 runs: from 8 s (12 atoms, 60 k-points) to 40 s (72 atoms, 1 k-point) on 4 vCPUs, summing to 84 s.", "Our DFT code, HSE06 single point with band energies (12 atoms, 36 k-points, bands at 5 k-points): 42 s on 16 vCPUs (AMD EPYC).", "Our DFT code, r²SCAN single point with band energies, 2 runs (12 atoms, 126 k-points): 10 s (bands at 4 k-points) and 25 s (bands at 16 k-points) on 4 vCPUs.", "Our DFT code, r²SCAN DFPT Γ-point phonons, permittivity and Born charges with their ground state (12 atoms, 60 k-points, further k-points of its own for the field's response): 19 s on 16 vCPUs (AMD EPYC).", "pydefect, finite-size charge corrections, 19 runs: 2 to 3 s each on 4 vCPUs, summing to 45 s.", "Its runs, timed or not, include those on the perfect crystal, and any on an element, but not those behind its hull of competing phases."]}}